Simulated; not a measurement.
{"formula": "Ba2ZnN2", "space_group": "I4/mmm", "property": "Seebeck coefficient against doping and temperature", "of": {"carriers": "holes"}, "method": {"name": "Boltzmann equation at a constant relaxation time, on r²SCAN's bands with spin–orbit coupling", "program": "The DFT code and BoltzTraP2 26.3.1", "known_error": "In our tests on 18 doped crystals with gaps under 1 eV in r²SCAN, it missed 76 measured coefficients by 24 μV/K in the median, and nine in ten by under 100."}, "notes": ["BoltzTraP2 interpolated the bands from 259 k-points that symmetry leaves distinct, and misses further points near the edges by about 1 meV.", "Each mass is that of one parabolic band with as many holes and the same conductivity or Seebeck coefficient. Those are of the holes alone, and count the undoped crystal's own among them.", "The values without an axis are for grains of all orientations side by side.", "While one sign of carrier conducts, the coefficient depends on how the relaxation time changes with energy, and not on its length. The second set of values has scattering in proportion to the density of states, which in doped crystals missed measurements by more, nearly always falling short, and sometimes had the wrong sign.", "Doping only moves the Fermi level in the static crystal's bands, which is crude at 10²¹ per cm³. Phonon drag and polarons are left out, and whether the crystal can be so doped or so heated isn't calculated."], "caution": "Some of these results are doubtful; see the notes after them.", "structure": {"cell": {"a": 4.175, "c": 12.904}, "sites": [["Ba", "4e", 0, 0, 0.3444], ["Zn", "2a", 0, 0, 0], ["N", "4e", 0, 0, 0.1409]], "relaxed_in": "r²SCAN", "starting_structure": "a measured one from the Crystallography Open Database"}, "values": {"net_doping_per_cm3": [1e+18, 1e+19, 1e+20, 1e+21], "seebeck_coefficient_microvolt_per_K": {"300 K": [542, 350, 202, 99], "600 K": [614, 521, 333, 172], "900 K": [-65, 353, 395, 215]}, "seebeck_coefficient_with_scattering_by_density_of_states_microvolt_per_K": {"300 K": [421, 228, 67, 40], "600 K": [424, 367, 186, 81], "900 K": [-306, 51, 267, 134]}, "seebeck_coefficient_by_axis_microvolt_per_K": {"a": {"300 K": [542, 351, 204, 100], "600 K": [672, 524, 336, 174], "900 K": [181, 472, 401, 218]}, "c": {"300 K": [536, 344, 188, 92], "600 K": [252, 493, 310, 150], "900 K": [-446, -163, 344, 180]}}, "conductivity_over_relaxation_time_1e18_per_ohm_m_s": {"300 K": [0.03, 0.3, 2.7, 23], "600 K": [0.027, 0.25, 2.4, 22], "900 K": [0.25, 0.31, 2.2, 21]}, "conductivity_over_relaxation_time_by_axis_1e18_per_ohm_m_s": {"a": {"300 K": [0.04, 0.4, 3.6, 31], "600 K": [0.035, 0.33, 3.2, 30], "900 K": [0.22, 0.38, 3.0, 29]}, "c": {"300 K": [0.011, 0.11, 0.96, 6.9], "600 K": [0.011, 0.078, 0.75, 6.3], "900 K": [0.29, 0.17, 0.61, 5.3]}}, "undoped_seebeck_coefficient_microvolt_per_K": {"600 K": -151, "900 K": -126}, "undoped_seebeck_coefficient_with_scattering_by_density_of_states_microvolt_per_K": {"600 K": -330, "900 K": -336}, "undoped_seebeck_coefficient_by_axis_microvolt_per_K": {"a": {"600 K": 171, "900 K": 117}, "c": {"600 K": -603, "900 K": -459}}, "undoped_conductivity_over_relaxation_time_1e18_per_ohm_m_s": {"600 K": 0.014, "900 K": 0.25}, "undoped_conductivity_over_relaxation_time_by_axis_1e18_per_ohm_m_s": {"a": {"600 K": 0.012, "900 K": 0.22}, "c": {"600 K": 0.017, "900 K": 0.32}}, "undoped_carriers_of_each_sign_per_cm3": {"600 K": 2.1e+17, "900 K": 4e+18}, "fermi_level_below_the_valence_band_top_eV": {"300 K": [-0.09, -0.02, 0.05, 0.16], "600 K": [-0.26, -0.14, -0.02, 0.13], "900 K": [-0.35, -0.28, -0.11, 0.09]}, "conductivity_mass_in_electron_masses": {"300 K": [0.93, 0.94, 1.0, 1.2], "600 K": [1.1, 1.1, 1.2, 1.3], "900 K": [1.3, 1.3, 1.3, 1.4]}, "seebeck_mass_in_electron_masses": {"300 K": [1.5, 1.5, 2.1, 3.5], "600 K": [2.9, 2.9, 3.1, 3.7], "900 K": [3.4, 3.4, 3.4, 3.6]}, "highest_power_factor_over_relaxation_time_1e10_W_per_m_K2_s": {"300 K": 23, "600 K": 65, "900 K": 96}, "doping_at_that_power_factor_per_cm3": {"300 K": 1e+21, "600 K": 1e+21, "900 K": 1e+21}, "seebeck_coefficient_at_that_power_factor_microvolt_per_K": {"300 K": 99, "600 K": 172, "900 K": 215}, "with_a_coefficient_of_at_least_100_microvolt_per_K": {"highest_power_factor_over_relaxation_time_1e10_W_per_m_K2_s": {"300 K": 23}, "doping_at_that_power_factor_per_cm3": {"300 K": 1e+21}, "seebeck_coefficient_at_that_power_factor_microvolt_per_K": {"300 K": 100}}, "gap_of_these_bands_eV": 0.67}, "ground_state": {"method": "r²SCAN", "program": "dft", "energy_above_hull_meV_per_atom": 0, "magnetic_order": "none"}, "notes_on_the_results": {"notes": ["The undoped crystal's own electrons and holes change the coefficient by 10 μV/K or more up to 10¹⁸ per cm³ at 600 K and up to 10¹⁹ at 900 K, and the second set's often at heavier doping and lower temperature too. Those values, of which some even have their sign reversed, hang on the gap, and on giving electrons and holes the same relaxation time. r²SCAN usually makes a gap too narrow. HSE06 gives these bands a gap of 1.21 eV.", "The bands have a gap of 0.67 eV, against a gap of 0.72 eV without spin–orbit coupling.", "Within 0.3 eV of their top, the valence bands have maxima at Γ (one valley), at the zone-boundary point k = (0.5, 0.5, 0) (2 valleys, 0.08 eV lower), at Γ (one valley, 0.12 eV lower) and at the zone-boundary point k = (0.5, 0.5, 0.5) (2 valleys, 0.24 eV lower). Here k is in the reciprocal axes of the conventional cell. Valleys with a barrier of under 15 meV between them count as one.", "The undoped values hang on the gap, and the coefficient above all on the assumption that electrons and holes have the same relaxation time. At 300 K the gap is too wide for the sums to give them.", "The highest power factor is sought among the dopings of 10¹⁷ to 10²¹ per cm³ that give the coefficient the carriers' own sign, and leave the Fermi level within 0.5 eV of the gap. At 300, 600 and 900 K it is still rising at one of those limits. At 300 K its coefficient is under 100 μV/K in size, so the carriers' own conduction of heat would leave a poor thermoelectric.", "The remaining notes are on the crystal's structure and ground state.", "At its size, the gap in r²SCAN is typically 20 to 40% too narrow, by our tests, and can be under half the real one."]}, "run_times": {"this_property": ["r²SCAN+SOC single point with band energies (5 atoms, 147 k-points, bands at 48 k-points): 15 s on 4 vCPUs (AMD EPYC).", "r²SCAN+SOC single point with band energies, 2 runs (5 atoms, 147 k-points): 9 s (bands at 90 k-points) and 12 s (bands at 153 k-points) on 16 vCPUs (AMD EPYC).", "BoltzTraP2, band interpolation and Boltzmann transport (5 atoms, 6 bands, 259 irreducible k-points): 4 s on 4 vCPUs (AMD EPYC).", "BoltzTraP2, band interpolation and search for valleys (5 atoms, 6 bands, 259 irreducible k-points): 3 s on 4 vCPUs (AMD EPYC).", "Together these used 7.1 vCPU-minutes."]}}